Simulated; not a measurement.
{"formula": "Rh2Pd4Pt5", "space_group": "C2/m", "property": "magnetic ground state among collinear orders", "method": {"name": "r²SCAN", "program": "dft", "known_error": "On metals with no moment on V to Ni or in an f shell in our tests, it told rightly whether a magnet has a net moment or is an antiferromagnet in 4 of 7, gave moments to 7 of 18 that have no magnetic order, and made weak magnets' moments several times too large. Its competing phases and elements may have used any of our builds. Put on one zero, their energies agreed within 0.13 meV per atom in nine of ten, but about one magnetic run in fifty ended in another state."}, "notes": ["The moments are spins alone, and a site's is that within a sphere whose radius is about 0.4 of its atom's shortest bond.", "A label such as Pd1 counts that element's sites, in the structure's order.", "The values with spin–orbit coupling rest on a further run, with no atom moved and the spins started along c. All the others leave it out.", "The magnetic orders were compared without spin–orbit coupling, which is strong on Rh, and can change which is lowest.", "r²SCAN can give a metal moments that are too large, or that the real one lacks, and can choose the wrong order."], "caution": "Some of these results are doubtful; see the notes after them.", "structure": {"cell": {"a": 8.708, "b": 3.91, "c": 10.025, "beta": 105.42}, "sites": [["Rh", "4i", 0.0915, 0, 0.6328], ["Pd", "4i", 0.1819, 0, 0.2742], ["Pd", "4i", 0.4537, 0, 0.1856], ["Pt", "2a", 0, 0, 0], ["Pt", "4i", 0.2733, 0, 0.9094], ["Pt", "4i", 0.3651, 0, 0.5446]], "relaxed_in": "r²SCAN", "starting_structure": "a calculated one from the Alexandria database"}, "values": {"magnetic_order": "ferromagnetic", "kind_of_order_is_decided_in_this_method": true, "net_moment_μB_per_formula_unit": 6.03, "magnetisation_T": 0.43, "site_moments_μB": {"Rh": 1.25, "Pd1": 0.41, "Pd2": 0.35, "Pt1": 0.39, "Pt2": 0.41, "Pt3": 0.51}, "spin_polarisation_at_fermi_level_percent": -11, "with_spin_orbit": {"sizes_of_spin_moments_μB": {"Rh": 1.15, "Pd": 0.33, "Pt": {"from": 0.32, "to": 0.45}}, "net_spin_moment_μB_per_formula_unit": 5.35}, "without_it_on_the_same_k_points": {"sizes_of_spin_moments_μB": {"Rh": 1.28, "Pd": 0.39, "Pt": {"from": 0.4, "to": 0.53}}, "net_spin_moment_μB_per_formula_unit": 6.24}, "list_of_orders": [{"order": "parallel spins", "energy_meV_per_magnetic_atom": 0}, {"order": "spins opposed in none of the Rh–Rh pairs at 2.71 Å, none at 3.91 Å, none at 4.74 Å and all at 7.41 Å (0.5 μB on only 2/5 of the Pt)", "energy_meV_per_magnetic_atom": 27}, {"order": "spins opposed in all of the Rh–Rh pairs at 2.71 Å, none at 3.91 Å, all at 4.74 Å and none at 7.41 Å (0.7 μB on Rh and 0.3 μB on only 3/5 of the Pt)", "energy_meV_per_magnetic_atom": 77}, {"order": "spins opposed in none of the Rh–Rh pairs at 2.71 Å, none at 3.91 Å, all at 4.74 Å and none at 7.41 Å (0.7 μB on Rh and 0.1 μB on Pt)", "energy_meV_per_magnetic_atom": 85}]}, "ground_state": {"method": "r²SCAN", "program": "dft", "energy_above_hull_meV_per_atom": 20}, "notes_on_the_results": {"notes": ["By their coarse meshes of k-points, the list's energies can be several meV off.", "The polarisation is averaged over about 0.1 eV, and is negative since it favours the minority spin.", "This is the lowest state found from 22 collinear starts. The list's distances and energies, per Rh, are from rougher runs with fewer k-points, on the structure relaxed from parallel spins. With the two compared states relaxed and with the full k-points, the best other state lies 24 meV per Rh higher. The list leaves out further states, from +90 up."]}}